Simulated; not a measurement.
{"formula": "Dy2Be2GeO7", "space_group": "P-42_1m", "property": "band gap", "method": {"name": "HSE06, without phonons or spin–orbit coupling", "program": "our DFT code"}, "notes": ["Real 4f levels can lie within the gap, and absorb light below it.", "The remaining notes are on the crystal's structure and ground state.", "Dy is calculated as trivalent, with its 4f electrons held in the core, so their moment and levels are left out. Its PAW file is pslibrary's, regenerated with an added f projector that was set by agreement with VASP."], "structure": {"cell": {"a": 7.382, "c": 4.777}, "sites": [["Dy", "4e", 0.1582, 0.6582, 0.4945], ["Be", "4e", 0.3648, 0.8648, 0.0479], ["Ge", "2a", 0, 0, 0], ["O", "2c", 0, 0.5, 0.8145], ["O", "4e", 0.3578, 0.8578, 0.7177], ["O", "8f", 0.0811, 0.1712, 0.7832]], "relaxed_in": "r²SCAN", "starting_structure": "a measured one from the Crystallography Open Database"}, "values": {"band_gap_eV": 6.34, "gap_type": "direct", "valence_top_at": "Γ", "conduction_bottom_at": "Γ", "least_direct_gap_eV": 6.34}, "ground_state": {"method": "r²SCAN", "program": "our DFT code", "energy_above_hull_meV_per_atom": 0, "band_gap_eV": 5.29, "magnetic_order_without_4f_moments": "none"}, "notes_on_the_results": {"on_the_method": {"known_error": "In our tests on 19 crystals other than halides to which it gave over 6 eV, HSE06 missed the measured gap, mostly an edge of absorption, by 0.65 eV on average, and was usually too narrow."}}, "run_times": {"this_property": ["Our DFT code, HSE06 single point with band energies (24 atoms, 36 k-points, bands at 5 k-points): 2.2 min on 16 vCPUs (AMD EPYC)."]}}